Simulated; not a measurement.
{"formula": "Y4NiIr3", "space_group": "Pmmm", "property": "electric field gradients and quadrupole couplings", "method": {"name": "r²SCAN", "program": "our DFT code", "known_error": "These runs use's own PAW data, which differ from the ground state's."}, "notes": ["The gradients are for atoms at rest. Vzz is the tensor's principal value of largest size. A coupling is the size of eQVzz/h, for the isotope's tabulated quadrupole moment Q (Stone, IAEA, INDC(NDS)-0833, 2021). A site's number counts its element's sites in the structure's order.", "Spin–orbit coupling is left out, which can move the gradients at and beside Ir. In our tests it moved some heavy elements' by next to nothing, and Bi's in Bi₂Se₃ by over half."], "caution": "Some of these results are doubtful; see the notes after them.", "structure": {"cell": {"a": 3.349, "b": 4.859, "c": 9.715}, "sites": [["Y", "1a", 0, 0, 0], ["Y", "1c", 0, 0, 0.5], ["Y", "2r", 0, 0.5, 0.249], ["Ni", "1f", 0.5, 0.5, 0], ["Ir", "1h", 0.5, 0.5, 0.5], ["Ir", "2s", 0.5, 0, 0.2479]], "relaxed_in": "r²SCAN", "starting_structure": "a calculated one from the Alexandria database"}, "values": {"sites": {"Y1": {"Vzz_1e21_V_per_m2": -5.48, "asymmetry": 0.64}, "Y2": {"Vzz_1e21_V_per_m2": 1.91, "asymmetry": 0.28}, "Y3": {"Vzz_1e21_V_per_m2": -3.08, "asymmetry": 0.03}, "Ni": {"Vzz_1e21_V_per_m2": 0.93, "asymmetry": 0.2, "isotope": "61Ni", "quadrupole_coupling_size_MHz": 3.66, "highest_NQR_line_MHz": 1.84}, "Ir1": {"Vzz_1e21_V_per_m2": -3.82, "asymmetry": 0.44, "Vzz_axis": "along a", "isotope": "191Ir", "quadrupole_coupling_size_MHz": 75.5, "highest_NQR_line_MHz": 39.0}, "Ir2": {"Vzz_1e21_V_per_m2": -5.16, "asymmetry": 0.04, "Vzz_axis": "along a", "isotope": "191Ir", "quadrupole_coupling_size_MHz": 102, "highest_NQR_line_MHz": 50.9}}}, "ground_state": {"method": "r²SCAN", "program": "our DFT code", "energy_above_hull_meV_per_atom": 40, "magnetic_order": "none"}, "notes_on_the_results": {"notes": ["At Ir1, a coarser mesh of k-points changes the gradient by 5%.", "By Löwdin's projections in our DFT code, Ir1's d orbitals hold 8.15 electrons, and dxy + dx²−y² − (dxz + dyz)/2 − dz² is +0.06, with z along the axis of Vzz; Ir2's d orbitals hold 8.15 electrons, and dxy + dx²−y² − (dxz + dyz)/2 − dz² is +0.05, with z along the axis of Vzz. These counts move charge from anions to cations, so they compare only between sites with like neighbours, and to about 0.03 electron. A positive imbalance makes Vzz more positive, but uneven p orbitals, which aren't counted, often outweigh it.", "The gradient at Ir1 and Ir2 is less sure than the known error says.", "The gradient at Ni is less sure than the known error says. In our repeats of gradients over 0.3 × 10²¹ V/m² that passed our other checks, our DFT code's and VASP's sizes differed by over a quarter at 17 of 48 sites of Ni, against 4% of the sites of most other elements.", "At Y1, Y2, Y3 and Ni, a coarser mesh of k-points may change the gradient by up to a quarter, or by 0.04 × 10²¹ V/m² where it is small."]}, "run_times": {"this_property": ["Our DFT code, r²SCAN single point with electric field gradients (8 atoms, 2,448 k-points): 2.2 min on 4 vCPUs (Intel Xeon).", "Our DFT code, r²SCAN single point with electric field gradients on a coarser k-mesh as a check (8 atoms, 1,200 k-points): 86 s on 4 vCPUs (Intel Xeon).", "Our DFT code, r²SCAN single point (8 atoms, 576 k-points): 40 s on 4 vCPUs (AMD EPYC).", "Together these used 17 vCPU-minutes."]}}